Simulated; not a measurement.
{"formula": "AgIn2", "space_group": "I4_1/amd", "property": "optical response and colour of a metal", "method": {"name": "r²SCAN", "program": "our DFT code", "known_error": "In our tests on 21 metals, its reflectance near 633 nm missed the measured one by 4 percentage points in the median, but by 19 to 28 in copper, TiN and AuAl₂, and in an earlier test by 38 in VN."}, "notes": ["The spectrum is that of independent particles, without local fields or spin–orbit coupling. The free electrons' damping isn't calculated, but taken as 0.1 eV. The transitions between bands are smeared by 0.1 eV, and their lifetimes, which would smooth peaks and dips, are left out.", "A reflectance is a flat surface's at normal incidence, and the colour is that of its mirror reflection in daylight. They and ε are means over polarisations. The film is free-standing and has that mean ε, and the sunlight is AM1.5G. The sphere is far smaller than the wavelength, and a value for a range is a mean over photon energy.", "r²SCAN puts the filled d bands of Ag too high, so any transitions from them begin too low, in a true metal by some tenths of an eV.", "The lowest plasmon is taken as the first energy at which ε₁ rises through zero with an ε₂ under 2, or under 5 if that zero is sharp. The strongest peak of energy loss can lie far higher. Over 8 eV ε₁ often grazes zero, so the plasmon can be many eV wide, and another zero could have counted. Its energy hasn't been tested against measurement."], "caution": "The crystal's structure or ground state is in some doubt; see the notes after the results.", "structure": {"origin_choice": 2, "cell": {"a": 3.192, "c": 26.499}, "sites": [["Ag", "4a", 0, 0.75, 0.125], ["In", "8e", 0, 0.25, 0.3007]], "relaxed_in": "r²SCAN", "starting_structure": "a calculated one from the Alexandria database"}, "values": {"unscreened_plasma_energy_of_free_electrons_eV": 7.2, "least_unscreened_plasma_energy_over_polarisations_eV": 6.08, "polarisation_of_plasmon_and_onset": "across c", "lowest_plasmon_eV": 11.03, "interband_onset_eV": null, "reflectance_percent": {"450 nm": 79, "550 nm": 82, "633 nm": 84, "650 nm": 84}, "permittivity_at_633_nm": {"ε1": -30, "ε2": 19}, "interband_ε2": {"0.5 eV": 132, "0.75 eV": 84, "1 eV": 65, "1.25 eV": 45, "1.5 eV": 36, "2 eV": 18, "3 eV": 7.5, "5 eV": 2.0}, "plasmonic_quality_−ε1/ε2_at_633_nm": 1.6, "colour_CIELAB": {"L*": 93, "a*": 0, "b*": 2, "C*": 2}, "sunlight_absorbed_by_an_opaque_piece_percent": 17, "daylight_through_a_10_nm_film_percent": 18, "width_of_hyperbolic_range_eV": 0.0, "absorption_of_a_small_sphere_in_water_um2_per_um3": {"400 to 700 nm": 8.1, "700 to 1350 nm": 1.7}, "mean_interband_ε2_from_800_to_2500_nm": 69}, "ground_state": {"method": "r²SCAN", "program": "our DFT code", "energy_above_hull_meV_per_atom": 43, "magnetic_order": "none"}, "repeats": [{"of": "a metal's optical spectrum", "report": ["Where the record gives no value, any figure that this repeat has for it isn't a value either.", "Optical spectrum by independent particles, in VASP with r²SCAN, on the structure that r²SCAN relaxed in our DFT code, without local fields or spin–orbit coupling. It takes from our DFT code what the highest bands add to ε₁. The free electrons' damping isn't calculated, but taken as 0.1 eV. VASP smears the transitions by 0.16 eV, against 0.1 in our DFT code, so more of the lowest ones' absorption can show at 0.5 eV. VASP's usual k-meshes left some of the spectrum's values unsettled, so they are all from a denser run.", "The free electrons' plasma energy is 7.13 eV (7.7 across c and 5.7 along c). The plasmon is given for light polarised across c, where the crystal conducts best. With the other transitions, the lowest plasmon lies at 11.02 eV, where that polarisation's ε₁ rises through zero and ε₂, with the free electrons' part, is 0.68.", "The transitions between bands give a mean ε₂ of 132 at 0.5 eV, 62 at 1 eV, 17 at 2 eV, 7.1 at 3 eV and 2.0 at 5 eV. For light polarised across c, their ε₂ is already over 1 at 0.3 eV, the lowest energy that is looked at, so no onset is given. A clear window, in which it stays under 1 just above the plasmon, is looked for only where the plasmon lies under 5 eV.", "At 633 nm (1.96 eV) the mean ε is −31 + 19i, so that −ε₁/ε₂ is 1.6, and a flat surface reflects 84%, as a mean over polarisations. By axis it reflects 86% across c and 81% along c, a contrast of 5 points.", "It reflects 80% at 450 nm, 82% at 550 nm and 84% at 650 nm. In daylight that is a lightness L* of 93, with a* = 1 (red is positive and green negative) and b* = 2 (yellow is positive and blue negative), for a chroma of 2.", "An opaque piece absorbs 17% of sunlight (AM1.5G), and a free film 10 nm thick, with its ε averaged over directions, would pass 18% of daylight.", "A sphere of it in water, far smaller than the wavelength, has a cross-section for absorption, in μm² for each μm³, of 8.0 from 400 to 700 nm and 1.7 from 700 to 1350 nm, as means over photon energy. It has no strong, clear peak between 0.5 and 5 eV, but rises to 244 by 5 eV. The sphere's plasmon needs ε₁ near −3.5 and a small ε₂.", "From 800 to 2500 nm the transitions between bands give a mean ε₂ of 70. Within that range their ε₂ is 132 at 0.5 eV, 90 at 0.75 eV, 62 at 1 eV, 50 at 1.25 eV and 33 at 1.5 eV.", "Between 0.3 and 8 eV, ε₁ has opposite signs for two polarisations over no range that is 0.05 eV wide, so it isn't hyperbolic.", "These values are from the mean of the spectra on several k-meshes, whose plasma energies are 7.0, 7.2 and 7.2 eV."]}], "notes_on_the_results": {"notes": ["The free electrons' plasma energy is 7.20 eV (7.7 across c and 6.1 along c). The plasmon is given for light polarised across c, where the crystal conducts best. With the transitions between bands, the lowest plasmon lies at 11.03 eV, where that polarisation's ε₁ rises through zero and ε₂, with the free electrons' part, is 0.68.", "For light polarised across c, the ε₂ of the transitions between bands is already over 1 at 0.3 eV, the lowest energy that is looked at, so no onset is given. A clear window, in which it stays under 1 just above the plasmon, is looked for only where the plasmon lies under 5 eV.", "At 633 nm, depending on the polarisation, it reflects 86% across c and 80% along c, a contrast of 6 points.", "The absorption of a small sphere of it in water has no strong, clear peak between 0.5 and 5 eV, but rises to 245 μm² per μm³ by 5 eV. The sphere's plasmon needs ε₁ near −3.5 and a small ε₂.", "The remaining notes are on the crystal's structure and ground state.", "The crystal lies 43 meV per atom above another structure of this formula, one built by analogy with a form of AuIn₂, in space group Fm-3m.", "Another structure of this formula, a measured one (COD 1509415) in space group I4/mcm, lies 24 meV per atom below the crystal."]}, "run_times": {"this_property": ["Our DFT code, r²SCAN single point with independent-particle optics (6 atoms, 484 k-points, 242-point k-mesh for the optics, 86 bands, k·p interpolation between the k-points): 1.7 min on 4 vCPUs (Intel Xeon)."]}}